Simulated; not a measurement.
{"formula": "CuSc5S8", "space_group": "F-43m", "property": "piezoelectric response", "method": {"name": "r²SCAN, from the Berry phases and stresses of strained cells, the Born charges and the vibrations at Γ, at 0 K", "program": "dft", "known_error": "In our tests of r²SCAN on three crystals like wurtzite, d₃₃ was 2 to 20% from the measured one, and a soft crystal's coefficients, or those whose electrons' and atoms' parts largely cancel, can be much further off."}, "notes": ["The coefficients are the independent ones of one domain, in Voigt's notation, with x along a and y in the plane of a and b. e is for a held strain, and d for a free crystal. Both change sign in the inverted crystal.", "The remaining notes are on the crystal's structure and ground state.", "r²SCAN puts Cu's and Ag's filled d levels too high, so such a compound's gap is typically 0.6 to 1.1 eV too narrow, and can close."], "caution": "Some of these results are doubtful; see the notes after them.", "structure": {"cell": {"a": 10.577}, "sites": [["Cu", "4a", 0, 0, 0], ["Sc", "4c", 0.25, 0.25, 0.25], ["Sc", "16e", 0.6304, 0.6304, 0.6304], ["S", "16e", 0.3832, 0.3832, 0.3832], ["S", "16e", 0.8715, 0.8715, 0.8715]], "relaxed_in": "r²SCAN", "starting_structure": "a calculated one from the Alexandria database"}, "values": {"largest_longitudinal_e_C_per_m2": 0.08, "largest_longitudinal_d_pC_per_N": 1.2, "largest_shear_d_pC_per_N": 2.1, "size_of_hydrostatic_d_pC_per_N": 0.0, "largest_longitudinal_g_mV_m_per_N": 9.4, "largest_thickness_coupling_k2_percent": 0.0, "largest_shear_thickness_coupling_k2_percent": 0.1, "largest_clamped_film_e31f_C_per_m2": 0.08, "largest_harvesting_figure_GPa": 0.05, "e_C_per_m2": {"e14": 0.07}, "d_pC_per_N": {"d14": 2.1}, "elastic_constants_GPa": {"C11": 107, "C12": 66.5, "C44": 34.9}}, "ground_state": {"method": "r²SCAN", "program": "dft", "energy_above_hull_meV_per_atom": 40, "magnetic_order": "none"}, "notes_on_the_results": {"notes": ["The longitudinal e is largest in size along [111], at +0.08 C/m². Of that, −0.16 comes from the electrons with the atoms held, and +0.24 from the atoms' shifts, to which the vibration at 238 cm⁻¹ (61% Sc and 38% S, by kinetic energy) gives +0.18.", "A plate's most nearly longitudinal thickness vibration has a coupling k² of under 0.1%, however the plate is cut. A shear thickness vibration's k² is up to 0.1%, with the normal along [110]. Its motion is along (x, y, z) = (0.00, 0.00, 1.00), with an e of 0.07 C/m² in size and a stiffness at zero field of 34.9 GPa. The static permittivity along that normal is 14.6.", "In a film that its substrate holds in the plane, the transverse coefficient e₃₁,f, which is the charge on its faces for a stretch in the plane, is up to 0.08 C/m² in size, with the film's normal along (x, y, z) = (0.55, 0.55, 0.63). With that normal, e₃₁,f is −0.08 C/m² for any stretch in the plane. Of the −0.08, +0.15 comes from the electrons with the atoms held, and −0.23 from the atoms' shifts, to which the vibration at 238 cm⁻¹ (61% Sc and 38% S, by kinetic energy) gives −0.18. The harvesting figure e₃₁,f²/ε is up to 0.05 GPa, with the normal along (x, y, z) = (0.55, 0.55, 0.63), where the film's relative permittivity is 14.6.", "In size, the largest longitudinal d is 1.2 pC/N, along [111]. The largest voltage coefficient g of a plate with electrodes on its faces, which is d over the free crystal's permittivity, both along its normal, is 9.4 mV m/N, along [111]. The largest shear coefficient of any cut is 2.1 pC/N in size, with the field along [001], and the shear in the plane normal to the field. The crystal isn't polar, so an equal pressure on all sides gives no polarisation.", "No total e here reaches 0.1 C/m², and two programs' values can differ by 0.02 C/m², so e and the figures that follow from it are rough."]}, "run_times": {"this_property": ["r²SCAN DFPT Γ-point phonons, permittivity and Born charges with their ground state (14 atoms, 5×5×5 k-mesh, further k-points of its own for the field's response): 3.1 min on 4 vCPUs (Intel Xeon 6975P-C).", "r²SCAN single point with Berry-phase polarisation, 3 runs (14 atoms, 5×5×5 k-mesh): 13 to 24 s each on 4 vCPUs (AMD EPYC), summing to 61 s.", "Together these used 17 vCPU-minutes."]}}